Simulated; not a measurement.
{"formula": "TbRhSi3", "space_group": "I4mm", "property": "electric field gradients and quadrupole couplings", "method": {"name": "r²SCAN", "program": "our DFT code", "known_error": "In our tests on 74 crystals, 83 quadrupole couplings of various elements lay typically 10% from the measured ones, and within 25% four times in five, though small ones can be far off."}, "notes": ["The gradients are for atoms at rest. Vzz is the tensor's principal value of largest size. A site's number counts its element's sites in the structure's order.", "In our tests on five metals of lanthanides with 4f in the core, each relaxed in both codes, our DFT code's and VASP's gradients at atoms other than the lanthanide and Pt differed by up to a quarter, and small ones and their asymmetries by more.", "The remaining notes are on the crystal's structure and ground state.", "Tb is calculated as trivalent, with its 4f electrons held in the core, so their moment and levels are left out. Its PAW file is pslibrary's, regenerated with an added f projector that was set by agreement with VASP."], "caution": "Some of these results are doubtful; see the notes after them.", "values": {"sites": {"Tb": {"Vzz_1e21_V_per_m2": null}, "Rh": {"Vzz_1e21_V_per_m2": -3.38, "asymmetry": 0.0, "Vzz_axis": "along c (towards a neighbouring Si)"}, "Si1": {"Vzz_1e21_V_per_m2": -3.83, "asymmetry": 0.0}, "Si2": {"Vzz_1e21_V_per_m2": 5.33, "asymmetry": 0.02}}}, "structure": {"cell": {"a": 4.156, "c": 9.76}, "sites": [["Tb", "2a", 0, 0, 0], ["Rh", "2a", 0, 0, 0.3452], ["Si", "2a", 0, 0, 0.5829], ["Si", "4b", 0, 0.5, 0.2337]], "relaxed_in": "r²SCAN", "starting_structure": "a calculated one from the Materials Project"}, "ground_state": {"method": "r²SCAN", "program": "our DFT code", "energy_above_hull_meV_per_atom": 6, "magnetic_order_without_4f_moments": "none"}, "notes_on_the_results": {"notes": ["In 10²¹ V/m², Vzz comes out as +3.93 (asymmetry 0.00) at Tb. That isn't given as a value, since the 4f electrons are frozen as a round shell, which leaves out their own gradient.", "By Löwdin's projections, Rh's d orbitals hold 8.43 electrons, and dxy + dx²−y² − (dxz + dyz)/2 − dz² is −0.02, with z along the axis of Vzz. These counts move charge from anions to cations, so they compare only between sites with like neighbours, and to about 0.03 electron. A positive imbalance makes Vzz more positive, but uneven p orbitals, which aren't counted, often outweigh it.", "At Si1 and Si2, a coarser mesh of k-points may change the gradient by up to a quarter, or by 0.04 × 10²¹ V/m² where it is small."]}, "run_times": {"this_property": ["Our DFT code, r²SCAN single point with electric field gradients, 2 runs (5 atoms): 17 s (2,025 k-points) and 32 s (4,800 k-points) on 4 vCPUs (AMD EPYC).", "Our DFT code, r²SCAN single point (5 atoms, 1,125 k-points): 15 s on 4 vCPUs (AMD EPYC).", "Together these used 4.3 vCPU-minutes."]}}